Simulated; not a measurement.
{"series": "SiBr2N(CH3)2* → N(CH3)2* + SiBr2*, on the clean faces of conductors", "what_changes": "the face", "about": "These values are gathered from the members' own records, and the series may have further members that aren't given here. A pair of members is compared in the methods that have both. The methods disagree on it if two put it in opposite orders, each by more than any stated margin, and it's otherwise too close to tell if one is within that margin. Signs are counted likewise. A percentage is null where the mean size is within the margin. Agreement between methods doesn't show that they're right.", "quantities": [{"quantity": "the reaction's energy, in eV", "methods_and_checks": ["Plane-wave PAW DFT. rev-vdW-DF2 made the structures and vibrations, from starts that learned potentials proposed, and r²SCAN+rVV10, optB88-vdW and RPBE are single points on those structures. optB88-vdW is close kin to rev-vdW-DF2, so their agreement shows little, and RPBE has no dispersion, so it binds large fragments too weakly. A star marks what is adsorbed. Each fragment is alone in its cell on a clean face, where a film that grows is crowded and rough. Energies are electronic, with no zero-point energy unless they say so. Against 9 binding energies of H, O and small molecules on Ru, Rh and Ir, derived from measurements, the mean absolute error was 0.33 eV (29% of the mean size) in rev-vdW-DF2, 0.49 (43%) in r²SCAN+rVV10, 0.33 (29%) in optB88-vdW and 0.29 (25%) in RPBE. In rev-vdW-DF2, all of them were too strong. RPBE's error is mostly that of NH₃ and two alkanes, which it binds too weakly or not at all. In rev-vdW-DF2, 7 differences between them of over 0.2 eV (0.61 on average) were 25% off, and 100% had the right sign. So rev-vdW-DF2 missed our pass mark (0.2 eV and 25%, with differences under 50% off and 85% right in sign). Trends between faces are barely tested. No measured case had a halogen, a precursor or a large ligand, or was on Mo or a compound."], "members": [{"member": "C49-TiSi₂(021)", "rev-vdW-DF2": -0.33, "r²SCAN+rVV10": -0.5, "optB88-vdW": -0.33, "RPBE": -0.34}, {"member": "C54-TiSi₂(111)", "rev-vdW-DF2": 0.32, "r²SCAN+rVV10": 0.33, "optB88-vdW": 0.37, "RPBE": 0.32}, {"member": "HfSi(210)", "note": "SiBr2N(CH3)2* is 0.45 eV higher in rev-vdW-DF2 in the lowest pose found with no bond past the usual limit.", "rev-vdW-DF2": -0.12, "r²SCAN+rVV10": -0.06, "optB88-vdW": -0.08, "RPBE": -0.47}, {"member": "Mo₃Si(110)", "rev-vdW-DF2": 0.3, "r²SCAN+rVV10": 0.35, "optB88-vdW": 0.31, "RPBE": 0.21}, {"member": "Mo₅Si₃(110)", "rev-vdW-DF2": -0.59, "r²SCAN+rVV10": -0.58, "optB88-vdW": -0.58, "RPBE": -0.68}, {"member": "NbSi₂(10-12)", "rev-vdW-DF2": 0.09, "r²SCAN+rVV10": 0.13, "optB88-vdW": 0.15, "RPBE": 0.16}, {"member": "ScSi(010)", "rev-vdW-DF2": -0.62, "r²SCAN+rVV10": -0.58, "optB88-vdW": -0.56, "RPBE": -0.75}, {"member": "TaSi₂(10-12)", "rev-vdW-DF2": 0.22, "r²SCAN+rVV10": 0.29, "optB88-vdW": 0.21, "RPBE": 0.27}, {"member": "TiSi(210)", "rev-vdW-DF2": 0.21, "r²SCAN+rVV10": 0.32, "optB88-vdW": 0.27, "RPBE": 0.42}, {"member": "ZrSi₂(021)", "rev-vdW-DF2": -0.62, "r²SCAN+rVV10": -0.64, "optB88-vdW": -0.5, "RPBE": -0.52}, {"member": "hexagonal MoSi₂(10-11)", "rev-vdW-DF2": -0.24, "r²SCAN+rVV10": -0.29, "optB88-vdW": -0.23, "RPBE": -0.38}, {"member": "tetragonal MoSi₂(110)", "rev-vdW-DF2": -0.17, "r²SCAN+rVV10": 0.03, "optB88-vdW": -0.14, "RPBE": -0.04}, {"member": "tetragonal MoSi₂(112)", "rev-vdW-DF2": 0.17, "r²SCAN+rVV10": 0.18, "optB88-vdW": 0.12, "RPBE": -0.23}, {"member": "tetragonal WSi₂(112)", "rev-vdW-DF2": 0.11, "r²SCAN+rVV10": 0.12, "optB88-vdW": 0.06, "RPBE": -0.3}], "agreement": {"margin": 0.05, "all methods but RPBE": {"on_each_member's_sign": {"agree": 13, "disagree": 0, "too_close_to_tell": 1}, "on_each_pair's_order": {"agree": 78, "disagree": 3, "too_close_to_tell": 10}}, "all methods": {"on_each_member's_sign": {"agree": 11, "disagree": 2, "too_close_to_tell": 1}, "on_each_pair's_order": {"agree": 69, "disagree": 11, "too_close_to_tell": 11}}, "r²SCAN+rVV10 against rev-vdW-DF2": {"on_each_member's_sign": {"agree": 13, "disagree": 0, "too_close_to_tell": 1}, "on_each_pair's_order": {"agree": 78, "disagree": 0, "too_close_to_tell": 13}, "mean_difference": 0.0264, "mean_absolute_difference_as_percent_of_the_mean_size": 20.7, "mean_absolute_difference_in_changes_between_members_as_percent_of_their_mean_size": 22.0}, "optB88-vdW against rev-vdW-DF2": {"on_each_member's_sign": {"agree": 14, "disagree": 0}, "on_each_pair's_order": {"agree": 80, "disagree": 0, "too_close_to_tell": 11}, "mean_difference": 0.0243, "mean_absolute_difference_as_percent_of_the_mean_size": 13.6, "mean_absolute_difference_in_changes_between_members_as_percent_of_their_mean_size": 13.1}, "RPBE against rev-vdW-DF2": {"on_each_member's_sign": {"agree": 11, "disagree": 2, "too_close_to_tell": 1}, "on_each_pair's_order": {"agree": 69, "disagree": 8, "too_close_to_tell": 14}, "mean_difference": -0.0757, "mean_absolute_difference_as_percent_of_the_mean_size": 53.0, "mean_absolute_difference_in_changes_between_members_as_percent_of_their_mean_size": 56.6}}}, {"quantity": "the barrier, as the rise from the reactants to the highest of them, the top and the products, in eV", "methods_and_checks": ["Plane-wave PAW DFT. rev-vdW-DF2 made the structures and vibrations, from starts that learned potentials proposed, and r²SCAN+rVV10, optB88-vdW and RPBE are single points on those structures. optB88-vdW is close kin to rev-vdW-DF2, so their agreement shows little, and RPBE has no dispersion, so it binds large fragments too weakly. A star marks what is adsorbed. Each fragment is alone in its cell on a clean face, where a film that grows is crowded and rough. Energies are electronic, with no zero-point energy unless they say so. Against 15 barriers of small molecules on Ru, Rh, Ir and NiAl, derived from measurements (three are those of functionals that match molecular beams, one of them RPBE), the mean absolute error was 0.41 eV (46% of the mean size) in rev-vdW-DF2, 0.50 (55%) in r²SCAN+rVV10, 0.35 (39%) in optB88-vdW and 0.16 (18%) in RPBE. On average rev-vdW-DF2 put the 7 from the gas 0.56 eV (77%) too low, the 5 splittings on the surface 0.29 eV (31%) too low and the 3 recombinations 0.28 eV (22%) too high. In rev-vdW-DF2, 29 differences between them of over 0.2 eV (0.87 on average) were 58% off, and 86% had the right sign. So rev-vdW-DF2 missed our pass mark (0.2 eV and 25%, with differences under 50% off and 85% right in sign). RPBE met it. Trends between faces are barely tested. No measured case had a halogen, a precursor or a large ligand, or was on Mo or a silicide."], "members": [{"member": "C49-TiSi₂(021)", "rev-vdW-DF2": 0.38, "r²SCAN+rVV10": 0.36, "optB88-vdW": 0.37, "RPBE": 0.43}, {"member": "C54-TiSi₂(111)", "rev-vdW-DF2": 0.66, "r²SCAN+rVV10": 0.71, "optB88-vdW": 0.64, "RPBE": 0.52}, {"member": "C54-TiSi₂(131)", "note": "On the lowest proposed path DFT couldn't converge this step's saddle, so the barrier is only an estimate, which may be too high or too low. Further bonds part past its top. SiBr2N(CH3)2* is 0.25 eV higher in rev-vdW-DF2 in the lowest pose found with no bond past the usual limit.", "rev-vdW-DF2": 0.75, "r²SCAN+rVV10": 0.88, "optB88-vdW": 0.73, "RPBE": 0.75}, {"member": "HfSi(210)", "note": "SiBr2N(CH3)2* is 0.45 eV higher in rev-vdW-DF2 in the lowest pose found with no bond past the usual limit. ", "r²SCAN+rVV10": 1.17, "optB88-vdW": 1.27, "RPBE": 0.95}, {"member": "Mo₃Si(110)", "rev-vdW-DF2": 0.6, "r²SCAN+rVV10": 0.64, "optB88-vdW": 0.6, "RPBE": 0.55}, {"member": "Mo₅Si₃(110)", "rev-vdW-DF2": 0.56, "r²SCAN+rVV10": 0.62, "optB88-vdW": 0.57, "RPBE": 0.33}, {"member": "NbSi₂(10-12)", "rev-vdW-DF2": 0.53, "r²SCAN+rVV10": 0.6, "optB88-vdW": 0.51, "RPBE": 0.44}, {"member": "ScSi(010)", "note": "On the lowest proposed path DFT couldn't converge this step's saddle, so the barrier is only an estimate, which may be too high or too low. Further bonds part past its top.", "rev-vdW-DF2": 0.61, "r²SCAN+rVV10": 0.74, "optB88-vdW": 0.61, "RPBE": 0.56}, {"member": "TaSi₂(10-12)", "rev-vdW-DF2": 0.75, "r²SCAN+rVV10": 0.85, "optB88-vdW": 0.77, "RPBE": 0.85}, {"member": "TiSi(210)", "rev-vdW-DF2": 0.76, "r²SCAN+rVV10": 0.88, "optB88-vdW": 0.74, "RPBE": 0.78}, {"member": "ZrSi₂(021)", "rev-vdW-DF2": 0.48, "r²SCAN+rVV10": 0.67, "optB88-vdW": 0.54, "RPBE": 0.61}, {"member": "hexagonal MoSi₂(10-11)", "note": "On a rigid slab the saddle has no imaginary mode, so its lowest one is left out of the rates. ", "rev-vdW-DF2": 0.44, "r²SCAN+rVV10": 0.49, "optB88-vdW": 0.4, "RPBE": 0.42}, {"member": "tetragonal MoSi₂(110)", "r²SCAN+rVV10": 1.35, "optB88-vdW": 0.93, "RPBE": 1.3}, {"member": "tetragonal MoSi₂(112)", "rev-vdW-DF2": 0.29, "r²SCAN+rVV10": 0.35, "optB88-vdW": 0.24, "RPBE": 0.17}, {"member": "tetragonal WSi₂(112)", "rev-vdW-DF2": 0.22, "r²SCAN+rVV10": 0.3, "optB88-vdW": 0.18, "RPBE": 0.11}]}]}